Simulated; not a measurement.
{"formula": "SrNiCuSi", "space_group": "P6_3mc", "property": "relaxed structure and formation energy", "method": {"name": "r²SCAN", "program": "dft", "known_error": "On alloys and other crystals with few anions or none in our tests, it missed measured formation enthalpies by 0.05 eV per atom and volumes by 1.5% on average. Its competing phases and elements may have used any of our builds. Put on one zero, their energies agreed within 0.13 meV per atom in nine of ten, but about one magnetic run in fifty ended in another state."}, "notes": ["A learned potential took the relaxation's first steps, and DFT finished it. No distortion of lower symmetry was looked for, except any that an order of spins or orbitals brings, so the crystal may be unstable against one.", "The hull is built from a list of measured and predicted phases of these elements, in the same method. Most of those were relaxed by a learned potential and then loosely by DFT, which in a few left the potential's cell as it was.", "In our tests the cohesive energies of 22 transition metals missed by 0.4 eV per atom on average, and a compound carries its elements' errors in proportion.", "The states at the Fermi level are averaged over about 0.1 eV.", "The formation energy is relative to fcc Sr (ferromagnetic in r²SCAN, unlike the real metal; the moments lower that metal by about 8 meV per Sr atom), ferromagnetic fcc Ni, fcc Cu and diamond Si.", "Our list of phases has no other structure of this formula, so none was compared."], "values": {"formation_energy_eV_per_atom": -0.414, "energy_above_hull_meV_per_atom": 3, "cohesive_energy_eV_per_atom": 4.17, "band_gap_eV": 0.0, "states_at_fermi_level_per_eV_per_atom": 0.4, "unenhanced_sommerfeld_coefficient_mJ_per_K2_per_mol_of_atoms": 0.94, "density_g_per_cm3": 5.23, "volume_Å3_per_atom": 18.88, "magnetic_order": "none", "dimensions_of_bonding": 3, "is_polar": true, "nearest_neighbours_Å": {"Ni–Si": 2.35, "Cu–Si": 2.4, "Sr–Ni": 2.99}, "neighbours": {"Sr": "4 Ni (1 at 2.99 and 3 at 3.28 Å), 4 Cu (1 at 3.00 and 3 at 3.28 Å) and 6 Si (3 at 3.43 and 3 at 3.64 Å)", "Ni": "3 Si at 2.35 Å, 3 Cu at 2.45 Å and 4 Sr (1 at 2.99 and 3 at 3.28 Å)", "Cu": "3 Si at 2.40 Å, 3 Ni at 2.45 Å and 4 Sr (1 at 3.00 and 3 at 3.28 Å)", "Si": "3 Ni at 2.35 Å, 3 Cu at 2.40 Å and 6 Sr (3 at 3.43 and 3 at 3.64 Å)"}, "lowest_mixture_of_other_formulas": [{"formula": "SrNiSi", "space_group": "P2_13", "share_of_atoms": 0.621, "formation_energy_eV_per_atom": -0.552, "structure_is_by_analogy": true}, {"formula": "SrCu13", "space_group": "Fm-3c", "share_of_atoms": 0.241, "formation_energy_eV_per_atom": -0.031, "structure_is_by_analogy": true}, {"formula": "SrNi5Si3", "space_group": "Cmcm", "share_of_atoms": 0.078, "formation_energy_eV_per_atom": -0.587, "structure_is_from": "Alexandria"}, {"formula": "Sr2Cu3Si2", "space_group": "R-3m", "share_of_atoms": 0.06, "formation_energy_eV_per_atom": -0.369, "structure_is_from": "our own calculations"}], "energy_above_that_mixture_meV_per_atom": 3}, "structure": {"cell": {"a": 4.061, "c": 10.579}, "sites": [["Sr", "2b", "1/3", "2/3", 0], ["Ni", "2b", "1/3", "2/3", 0.2828], ["Cu", "2b", "1/3", "2/3", 0.7163], ["Si", "2a", 0, 0, 0.2632]], "relaxed_in": "r²SCAN", "before_relaxation": {"source": "a calculated one from the Open Quantum Materials Database", "space_group": "P6_3mc", "cell": {"a": 4.105, "c": 10.514}, "sites": [["Sr", "2b", "1/3", "2/3", 0], ["Ni", "2b", "1/3", "2/3", 0.2845], ["Cu", "2b", "1/3", "2/3", 0.7146], ["Si", "2a", 0, 0, 0.2635]]}}, "notes_on_the_results": {"notes": ["No lower state came from starting with parallel or opposed spins."]}, "run_times": {"relaxation_and_ground_state": ["The learned potential PET-OMat, first guess at the structure, which DFT may not use (8 atoms): 9 s on 4 vCPUs (AMD EPYC).", "r²SCAN single point, 8 runs (8 atoms): from 14 s (324 k-points, light settings) to 38 s (324 k-points, spin-polarised, light settings) on 4 vCPUs (Intel Xeon), summing to 3.2 min.", "r²SCAN single point, 3 runs (16 atoms, spin-polarised, light settings): from 27 s to 41 s (both of those: 200 k-points) on 16 vCPUs, summing to 99 s.", "r²SCAN relaxation (8 atoms, 324 k-points, 5 steps): 39 s on 4 vCPUs (Intel Xeon).", "r²SCAN single point with band energies (8 atoms, 400 k-points, bands at 138 k-points): 42 s on 4 vCPUs (Intel Xeon).", "Together these used 45 vCPU-minutes."]}}